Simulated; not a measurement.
{"formula": "NiSi64", "space_group": "P-43m", "property": "Seebeck coefficient against doping and temperature", "of": {"carriers": "holes"}, "method": {"name": "Boltzmann equation at a constant relaxation time, on HSE06's bands with spin–orbit coupling, as our own script fitted them to its levels and r²SCAN's", "program": "The DFT code and BoltzTraP2 26.3.1", "known_error": "In our tests on 16 doped crystals with gaps under 1 eV in r²SCAN, it missed 66 measured coefficients by 20 μV/K in the median, and nine in ten by under 70."}, "notes": ["But for a few atoms, the crystal's cell is nearly 32 copies of a smaller one. The smaller cell's bands and phonon branches are folded into this one's zone, so a gap may be direct, or a state or mode lie at Γ, only by that folding.", "BoltzTraP2 interpolated the bands from 155 k-points that symmetry leaves distinct, and misses further points near the edges by about 4 meV.", "In an intermetallic compound of a transition metal, HSE06 can make the gap far too wide.", "Each mass is that of one parabolic band with as many holes and the same conductivity or Seebeck coefficient. Those are of the holes alone, and count the undoped crystal's own among them.", "While one sign of carrier conducts, the coefficient depends on how the relaxation time changes with energy, and not on its length. The second set of values has scattering in proportion to the density of states, which in doped crystals missed measurements by more, nearly always falling short, and sometimes had the wrong sign.", "The highest power factor is sought among the dopings of 10¹⁷ to 10²¹ per cm³ that give the coefficient the carriers' own sign, and leave the Fermi level within 0.5 eV of the gap.", "Doping only moves the Fermi level in the static crystal's bands, which is crude at 10²¹ per cm³. Phonon drag and polarons are left out, and whether the crystal can be so doped or so heated isn't calculated.", "The remaining notes are on the crystal's structure and ground state.", "In an intermetallic compound, boride, carbide or silicide of a transition metal, the gap in r²SCAN can be too wide as well as too narrow."], "caution": "Some of these results are doubtful; see the notes after them.", "structure": {"cell": {"a": 10.888}, "sites": [["Ni", "1a", 0, 0, 0], ["Si", "4e", 0.1268, 0.1268, 0.1268], ["Si", "4e", 0.2513, 0.2513, 0.2513], ["Si", "4e", 0.625, 0.625, 0.625], ["Si", "4e", 0.7499, 0.7499, 0.7499], ["Si", "6f", 0.2493, 0, 0], ["Si", "6g", 0.2501, 0.5, 0.5], ["Si", "12h", 0.2496, 0.5, 0], ["Si", "12i", 0.125, 0.125, 0.6256], ["Si", "12i", 0.3753, 0.3753, 0.1247]], "relaxed_in": "r²SCAN", "starting_structure": "a calculated one from the Open Quantum Materials Database"}, "values": {"net_doping_per_cm3": [1e+18, 1e+19, 1e+20, 1e+21], "seebeck_coefficient_microvolt_per_K": {"300 K": [545, 349, 174, 21], "600 K": [636, 438, 244, 50], "900 K": [595, 472, 274, 76]}, "seebeck_coefficient_with_scattering_by_density_of_states_microvolt_per_K": {"300 K": [461, 270, 117, 3], "600 K": [584, 388, 205, 22], "900 K": [474, 434, 241, 43]}, "conductivity_over_relaxation_time_1e18_per_ohm_m_s": {"300 K": [0.076, 0.75, 7.3, 67], "600 K": [0.071, 0.71, 7.0, 57], "900 K": [0.071, 0.64, 6.3, 48]}, "undoped_seebeck_coefficient_microvolt_per_K": {"600 K": 127, "900 K": 79}, "undoped_seebeck_coefficient_with_scattering_by_density_of_states_microvolt_per_K": {"600 K": -401, "900 K": -209}, "undoped_conductivity_over_relaxation_time_1e18_per_ohm_m_s": {"600 K": 0.00064, "900 K": 0.03}, "undoped_carriers_of_each_sign_per_cm3": {"600 K": 4900000000000000.0, "900 K": 2.5e+17}, "fermi_level_below_the_valence_band_top_eV": {"300 K": [-0.09, -0.03, 0.05, 0.24], "600 K": [-0.25, -0.13, 0.0, 0.22], "900 K": [-0.42, -0.24, -0.06, 0.2]}, "conductivity_mass_in_electron_masses": {"300 K": [0.37, 0.37, 0.39, 0.42], "600 K": [0.4, 0.4, 0.4, 0.49], "900 K": [0.44, 0.44, 0.45, 0.58]}, "seebeck_mass_in_electron_masses": {"300 K": [1.5, 1.5, 1.6, 0.71], "600 K": [1.5, 1.5, 1.5, 0.84], "900 K": [1.3, 1.3, 1.3, 0.87]}, "highest_power_factor_over_relaxation_time_1e10_W_per_m_K2_s": {"300 K": 26, "600 K": 49, "900 K": 58}, "doping_at_that_power_factor_per_cm3": {"300 K": 3e+20, "600 K": 3e+20, "900 K": 3e+20}, "seebeck_coefficient_at_that_power_factor_microvolt_per_K": {"300 K": 115, "600 K": 168, "900 K": 185}, "gap_of_these_bands_eV": 0.98}, "ground_state": {"method": "r²SCAN", "program": "dft", "energy_above_hull_meV_per_atom": 30, "magnetic_order": "none"}, "notes_on_the_results": {"notes": ["The bands are r²SCAN's, corrected by a fit to HSE06's own levels at 44 k-points. Near the edges the fit misses a point that is left out of it by about 15 meV, on average.", "The bands have a gap of 0.98 eV, against a gap of 0.54 eV in r²SCAN with spin–orbit coupling.", "Within 0.3 eV of their top, the valence bands have maxima at Γ (one valley, shared by 2 bands), at Γ (one valley, 0.04 eV lower), at M (3 valleys, 0.09 eV lower), at a point near k = (0.42, 0.42, 0) (3 valleys, in one spin–orbit branch, 0.26 eV lower) and further off at other points. Here k is in the reciprocal axes of the conventional cell. Near the valence band's top the fit misses one of HSE06's own levels by 80 meV, so a valley there may be only the fit's, and the holes' masses and coefficients may be well off. Valleys with a barrier of under 15 meV between them count as one. Where the coupling parts the spins, a valley that is named for a point may lie beside it.", "The undoped crystal's own electrons and holes change the coefficient by 10 μV/K or more up to 10¹⁸ per cm³ at 900 K, and the second set's often at heavier doping and lower temperature too. Those values hang on the gap, and on giving electrons and holes the same relaxation time.", "The undoped values hang on the gap, and the coefficient above all on the assumption that electrons and holes have the same relaxation time. At 600 and 900 K the two sets disagree even in its sign, so the bands alone don't settle it. At 600 K they hold only for a perfect crystal, since a real one's defects can outnumber so few carriers. At 300 K the gap is too wide for the sums to give them."]}, "run_times": {"this_property": ["r²SCAN+SOC single point with band energies, 8 runs (65 atoms, 3×3×3 k-mesh): from 57 s (bands at 2 k-points) to 5.8 min (bands at 30 k-points) on 16 vCPUs, summing to 29 min.", "Gaussian-process model of a hybrid's correction to the bands, 4 runs: 1 to 3 s each on 4 vCPUs (AMD EPYC), summing to 9 s.", "HSE06+SOC single point with band energies, 7 runs (65 atoms, 4 k-points, bands at 6 k-points, light settings): 10 to 19 min each on 32 vCPUs (Intel Xeon), summing to 91 min.", "BoltzTraP2, band interpolation and Boltzmann transport (65 atoms, 74 bands, 155 irreducible k-points): 4 s on 4 vCPUs (AMD EPYC).", "BoltzTraP2, band interpolation and search for valleys (65 atoms, 74 bands, 155 irreducible k-points): 3 s on 4 vCPUs (AMD EPYC).", "Together these used 56 vCPU-hours."]}}